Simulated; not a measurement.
{"formula": "C4H10K2O12P4Zn2", "space_group": "P-1", "property": "spin–orbit splittings at the band edges", "method": {"name": "r²SCAN with spin–orbit coupling", "program": "dft", "known_error": "In our tests on 11 semiconductors with no atom heavier than tellurium, r²SCAN's split-off energies were typically 5% under the measured ones (in Carrier and Wei, arXiv:cond-mat/0403409), while its gaps are usually too narrow, and its spin splittings have had only one test against measurement (Sakano et al., arXiv:1205.3005)."}, "notes": ["The bands, and so the gap, were made self-consistent with spin–orbit coupling, with no atom moved.", "The crystal has an inversion, which with time reversal keeps every level twofold, so no band's spins are split.", "The remaining notes are on the crystal's structure and ground state.", "The gap in r²SCAN+rVV10 is typically 20 to 30% too narrow, by our tests."], "values": {"r²SCAN_gap_without_the_coupling_eV": 5.61, "r²SCAN_gap_with_the_coupling_eV": 5.61, "valence_top_at": "Γ", "conduction_bottom_at": "Γ", "valence_spin_splitting_meV": 0, "valence_spin_splitting_coefficient_α_eV_Å": 0, "conduction_spin_splitting_meV": 0, "conduction_spin_splitting_coefficient_α_eV_Å": 0}, "structure": {"cell": {"a": 8.146, "b": 9.09, "c": 10.141, "alpha": 88.69, "beta": 81.85, "gamma": 88.61}, "sites": [["K", "2i", 0.2406, 0.4303, 0.4112], ["K", "2i", 0.2438, 0.0605, 0.9143], ["Zn", "2i", 0.2376, 0.7915, 0.1642], ["Zn", "2i", 0.257, 0.7, 0.665], ["H", "2i", 0.0736, 0.3674, 0.0715], ["H", "2i", 0.0924, 0.1205, 0.5628], ["H", "2i", 0.123, 0.881, 0.4379], ["H", "2i", 0.1375, 0.6049, 0.9394], ["H", "2i", 0.2696, 0.2874, 0.6972], ["H", "2i", 0.2933, 0.1712, 0.1978], ["H", "2i", 0.3276, 0.4764, 0.0807], ["H", "2i", 0.352, 0.0411, 0.4255], ["H", "2i", 0.4006, 0.393, 0.9271], ["H", "2i", 0.4389, 0.9558, 0.6455], ["C", "2i", 0.0127, 0.9521, 0.438], ["C", "2i", 0.0219, 0.5474, 0.9368], ["C", "2i", 0.4393, 0.4372, 0.0171], ["C", "2i", 0.4738, 0.9902, 0.4315], ["P", "2i", 0.0304, 0.0614, 0.2858], ["P", "2i", 0.0432, 0.4408, 0.7875], ["P", "2i", 0.4717, 0.8009, 0.3836], ["P", "2i", 0.4747, 0.7129, 0.8943], ["O", "2i", 0.0868, 0.9596, 0.1673], ["O", "2i", 0.1046, 0.5394, 0.666], ["O", "2i", 0.1295, 0.6133, 0.2297], ["O", "2i", 0.1447, 0.8792, 0.7275], ["O", "2i", 0.155, 0.1824, 0.2939], ["O", "2i", 0.166, 0.3143, 0.8051], ["O", "2i", 0.3167, 0.7735, 0.9742], ["O", "2i", 0.3422, 0.7151, 0.4755], ["O", "2i", 0.3526, 0.2635, 0.6039], ["O", "2i", 0.3961, 0.1612, 0.12], ["O", "2i", 0.4435, 0.8012, 0.238], ["O", "2i", 0.4484, 0.6589, 0.7573]], "relaxed_in": "r²SCAN+rVV10", "starting_structure": "a measured one from the Crystallography Open Database"}, "ground_state": {"method": "r²SCAN+rVV10", "program": "dft", "energy_above_hull_meV_per_atom": 26, "magnetic_order": "none"}, "notes_on_the_results": {"notes": ["Without the coupling, neither edge is a threefold level that lies clear of the other bands, so no split-off energy is given."]}, "run_times": {"this_property": ["r²SCAN single point, 2 runs (68 atoms): 14 s (18 k-points) and 25 s (48 k-points) on 16 vCPUs (AMD EPYC).", "r²SCAN single point with band energies, 2 runs (68 atoms, 18 k-points): 18 s (bands at 7 k-points) and 60 s (bands at 82 k-points) on 16 vCPUs (AMD EPYC).", "r²SCAN+SOC single point with band energies (68 atoms, 18 k-points, with a search for the band edges over many further k-points): 61 s on 16 vCPUs (AMD EPYC).", "Together these used 47 vCPU-minutes."]}}